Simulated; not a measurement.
{"formula": "Sr2Cu2ZnO2Se2", "space_group": "I4/mmm", "property": "large polarons", "method": {"name": "r²SCAN, by Fröhlich's model and Feynman's solution of it, from the band masses, the Born charges and the vibrations at Γ", "program": "dft", "known_error": "In our tests on six simple semiconductors and halides, the electrons' coupling lay within 20% of the value that follows from measurements in five (listed by Devreese, arXiv:cond-mat/0004497) and was half of it in CuCl (whose measured phonon we took from memory), and holes, edges of d or f bands and compounds of Pb, Bi or Po weren't tested."}, "notes": ["Spin–orbit coupling is left out. Where an edge is made of the levels of Se, other than s levels, it can change that carrier's mass severalfold, and the other values change with the mass.", "Masses are in electron masses, at the polar phonons' energy from each band edge, and α is the Fröhlich coupling. The model leaves out short-range forces, which can trap a carrier whatever its α.", "Here k is in the reciprocal vectors of the cell that is given.", "The remaining notes are on the crystal's structure and ground state.", "r²SCAN binds monovalent Cu in oxides too weakly against divalent Cu and the metal, by about 0.1 eV for each Cu atom in our test against measurement. So it makes Cu₂O unstable against CuO and Cu, though the real one is stable.", "r²SCAN puts Cu's and Ag's filled d levels too high, so such a compound's gap is typically 0.6 to 1.1 eV too narrow, and can close."], "caution": "Some of these results are doubtful; see the notes after them.", "values": {"electron_frohlich_coupling": 0.838, "electron_polaron_binding_meV": 28, "electron_polaron_mass_m_e": 0.21, "hole_frohlich_coupling": 2.33, "hole_polaron_binding_meV": 79, "hole_polaron_mass_m_e": null, "mean_longitudinal_polar_phonon_meV": 33}, "structure": {"cell": {"a": 4.051, "c": 18.444}, "sites": [["Sr", "4e", 0, 0, 0.4121], ["Cu", "4d", 0, 0.5, 0.25], ["Zn", "2a", 0, 0, 0], ["O", "4c", 0, 0.5, 0], ["Se", "4e", 0, 0, 0.1699]], "relaxed_in": "r²SCAN", "starting_structure": "a calculated one from the Alexandria database"}, "ground_state": {"method": "r²SCAN", "program": "dft", "energy_above_hull_meV_per_atom": 20, "magnetic_order": "none"}, "notes_on_the_results": {"notes": ["ε∞ is 6.51 and ε₀ is 17.2, and 1/ε∞ − 1/ε₀, as a mean over directions, is 0.0945. The longitudinal polar modes that screen most lie between 18 and 52 meV.", "Electrons, at Γ: the conductivity mass is 0.18, and α uses ⟨√m⟩² = 0.18. Summed over the polar modes, α is 0.84, and with a mean phonon of 33 meV the length √(ħ/2mω) is 25.1 Å. The polaron is bound by 28.2 meV, and its mass is 0.21.", "Holes, at Γ: the conductivity mass is 0.90, and α uses ⟨√m⟩² = 1.3, over 2 bands. Summed over the polar modes, α is 2.33, and with a mean phonon of 33 meV the length √(ħ/2mω) is 9.5 Å. The polaron is bound by 78.8 meV, and its mass is 1.6. With the band's anisotropy, the coupling adds to the polaron's mass, to first order, as α = 2.81 would in a round band. The bands' mixing, which is left out, would make the polaron heavier. By direction and band, the masses run from about 0.23 to 15 or more, so one mass stands for them only roughly. The band is no ellipsoid, and by a rough estimate its warping could change the polaron's mass by over a fifth. So the polaron's mass counts as no value. Another valley at a point near k = (0.5, 0.5, 0.44), 0.13 eV further from the gap, is left out.", "Each band within 0.12 eV of an edge is calculated out to 0.4 Å⁻¹ from it, and interpolated smoothly between the calculated directions. The conductivity mass is from the carriers' mean squared speed in those bands, by Boltzmann's weights. Their kT is set to two fifths of the phonons' energy, so that a parabolic band's current would be carried at that energy.", "For the coupling and the range of masses, a band is taken as a parabola in each direction, which understates α and the polaron's mass where it flattens further out. Where it doesn't reach the phonons' energy, the parabola is fitted where it comes nearest to that, and is rough. In the coupling, a split-off band counts by its Boltzmann factor at 300 K, or is left out if it's over 0.04 eV away and flat in some direction. A polaron's mass is the conductivity mass times the factor that Feynman's whole solution gives for the ellipsoid that best fits its band.", "With so narrow a calculated gap, ε∞ and a light band's mass can be far off, and the polarons' values with them."]}, "run_times": {"this_property": ["r²SCAN DFPT Γ-point phonons, permittivity and Born charges with their ground state (9 atoms, 144 k-points, 576-point k-mesh for the density and further k-points of its own for the field's response): 51 s on 16 vCPUs (AMD EPYC).", "r²SCAN single point with band energies, 4 runs (9 atoms, 64 k-points): from 6 s (bands at 6 k-points) to 11 s (bands at 49 k-points) on 4 vCPUs (Intel Xeon), summing to 31 s.", "r²SCAN single point with band energies (9 atoms, 64 k-points, bands at 169 k-points): 44 s on 4 vCPUs (Intel Xeon).", "Together these used 19 vCPU-minutes."]}}